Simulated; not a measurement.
{"formula": "Ga2Te2S", "space_group": "Imm2", "property": "orbital make-up of the electronic states", "method": {"name": "r²SCAN+rVV10, with Löwdin's projections of the states", "program": "our DFT code", "known_error": "In our tests on 61 crystals, our DFT code and VASP agreed within 0.05 eV on a centre and 1 point on a share nine times in ten, but another choice of orbitals often changes a share by 10 to 60% of itself, and typically moves a centre by 0.1 eV, or by 0.3 for an early metal's d and 0.7 for a metal's p."}, "notes": ["Our DFT code projects the states on free atoms' orbitals, made orthogonal by Löwdin's method, and our own script averages over energy, so counts and shares are approximate.", "A shell's centre is the mean energy of the middle 80% of its filled states, over all its element's atoms, and its marks are the means around their 10% and 90% points. Its count includes its share of the bonds, so a formally empty shell has one too.", "Energies are from the valence-band top, and states are counted down to −17 eV. A shell may have gaps between its marks, so its centre is a mean and needn't be a level. Weight in a distant band can pull a mark far out, and the centre too.", "The shares of the highest filled and the lowest empty state are means over any states that are degenerate with them. Those within 0.3 eV can differ, since a flatter band nearby can outweigh that state.", "The rest of the states lies in shells that aren't named, such as most elements' outer s, or in no orbital, as between the atoms.", "These states are calculated without spin–orbit coupling, which would split Te 5p.", "The remaining notes are on the crystal's structure and ground state.", "The gap in r²SCAN+rVV10 is typically 20 to 30% too narrow, by our tests.", "With spin–orbit coupling a gap in r²SCAN+rVV10 is usually too narrow, so it needn't be nearer the real one than the gap without."], "values": {"filled_shells": {"Ga 4s": {"electrons_per_atom": 1.1, "centre_eV": -7.01, "lower_mark_eV": -12.4, "upper_mark_eV": -4.0}, "Ga 4p": {"electrons_per_atom": 1.8, "centre_eV": null, "lower_mark_eV": null, "upper_mark_eV": -1.4}, "Te 5s": {"electrons_per_atom": 1.7, "centre_eV": -10.78, "lower_mark_eV": -12.0, "upper_mark_eV": -5.8}, "Te 5p": {"electrons_per_atom": 4.2, "centre_eV": -2.37, "lower_mark_eV": -5.6, "upper_mark_eV": -0.6}, "S 3p": {"electrons_per_atom": 4.6, "centre_eV": -2.24, "lower_mark_eV": -5.4, "upper_mark_eV": -0.5}}, "shares_within_0.3_eV_of_the_valence_band_top_percent": {"Te 5p": 54, "S 3p": 40, "Ga 4p": 3, "Te 5s": 1, "the rest": 2}, "shares_within_0.3_eV_of_the_conduction_band_bottom_percent": {"Ga 4s": 36, "Te 5p": 33, "Ga 4p": 14, "S 3p": 4, "Te 5s": 2, "the rest": 11}, "shares_of_the_highest_filled_state_percent": {"Te 5p": 50, "S 3p": 48, "the rest": 2}, "shares_of_the_lowest_empty_state_percent": {"Ga 4s": 38, "Te 5p": 33, "Ga 4p": 14, "S 3p": 3, "the rest": 11}}, "structure": {"cell": {"a": 4.109, "b": 11.98, "c": 5.752}, "sites": [["Ga", "4d", 0, 0.1501, 0], ["Te", "4d", 0, 0.3463, 0.2066], ["S", "2a", 0, 0, 0.2287]], "relaxed_in": "r²SCAN+rVV10", "starting_structure": "a calculated one, made by putting other elements into a structure from the Materials Project or the Crystallography Open Database and relaxing it with the learned potential PET-OMat"}, "ground_state": {"method": "r²SCAN+rVV10", "program": "our DFT code", "energy_above_hull_meV_per_atom": 35, "magnetic_order": "none"}, "notes_on_the_results": {"notes": ["Part of Ga 4p lies far down, among the s bands, which pull its lower mark down to −11.7 eV, and can pull its centre too, which comes out at −4.83 eV, so neither is given as a value."]}, "run_times": {"this_property": ["Our DFT code, r²SCAN+rVV10 single point with density of states (5 atoms, 7×7×7 k-mesh, 14×14×14 k-mesh for the density of states): 24 s on 16 vCPUs (AMD EPYC)."]}}